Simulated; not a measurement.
{"material": "amorphous Al₁O₁.₂₉N₀.₁₄ on 3C-SiC", "family": "amorphous insulators on silicon, germanium and other cubic channels", "design": {"channel": "3C-SiC", "host": "Al", "guest": null, "share": 0.2, "nitrogen": 0.1}, "what": "one periodic stack of amorphous Al₁O₁.₂₉N₀.₁₄ and 3C-SiC(001), with two interfaces", "formula": "Al42C60N8O71Si70", "method": "A stack is periodic, with two abrupt interfaces on 3C-SiC(001), and has no native oxide, interlayer, hydrogen or fixed charge. Both of the channel's faces end in Si. The insulator has just enough extra anions to take the electrons of the faces' cut bonds. The insulator was melted and quenched between the faces by the learned potential PET-MAD, with every mass set to 25 u, under restraints that keep the channel whole, its back bonds free of anions, the anions apart and the film unpolarised. Then r²SCAN relaxed it for up to about eight steps at one k-point, with the channel's inner planes held, and lined up the two sides by the potentials at their atoms. The insulator's edges are medians over 6 cells of the glass alone, which PET-MAD quenched and r²SCAN relaxed. They are from PBE0 with 1/ε∞ of exact exchange, in one snapshot of PET-MAD's zero-point and 300 K vibrations. The channel's edges are HSE06's at r²SCAN's lattice, with the valence edge raised as spin–orbit coupling raises r²SCAN's. The code is our DFT code, but for the channel's lattice and spin–orbit shift and the glass's ε∞, which are VASP's.", "check_against_measurements": {"summary": "This method failed its check, against internal photoemission from one group on 12 channels and photoemission from seven groups on silicon. Between channels, a change in the insulator's conduction edge over the channel's valence edge was 0.68 eV off (root mean square), where 0.5 was allowed and predicting no change gives 0.70. A change of insulator was 0.69 eV off for electrons, against 0.64, and 0.87 for holes, against 0.92. Without silica, both were about twice as far off as predicting no change. Against internal photoemission, the conduction edges of insulators other than silica lay 0.5 eV too low on silicon, on average, and 0.5 eV too high on germanium. Barriers for holes were 0.7 eV too high on average, and Al₂O₃'s and HfO₂'s on silicon 0.9 to 2.3 eV too high. Nine of the alloy channels weren't compared, SiGe among them. The channel's gap, which the barrier for electrons subtracts, is unchecked, as are the density, the permittivity and the bonds.", "properties": {}}, "caveats": ["The potential feels no long-range field, and it sets where the ions near the interface end up, and so the interface's dipole. Melting eight pairs again in r²SCAN moved their mean barriers by up to 0.7 eV, and the standard errors leave that out.", "A stack has a gap if r²SCAN gives it over 0.3 eV at its one k-point. The others are averaged in, and the mean is unsound if they are the majority.", "By our own rule, a cell is partly crystallised if its cations' strongest Bragg peak is over half a perfect crystal's. Glassy ones have 0.15 to 0.4 of it, and some lie between.", "The hybrid's gaps of these glasses can miss those of real films by about 2 eV either way. Silica's is 9.9 eV against a measured 8.9 (Afanas'ev and Stesmans, 2000)."], "this_stack": {"electron_barrier_ev": 1.922, "hole_barrier_ev": 2.337, "r2scan_gap_at_one_k_point_ev": 2.314}, "mean_of_all_stacks": {"electron_barrier_ev": 2.34, "hole_barrier_ev": 1.918, "percent_with_a_gap": 100.0}, "partly_crystallised": false, "strongest_bragg_peak_of_the_cations": 0.256, "mean_atom_of_the_channel_faces": {"bonds_to_insulator_anions": 2.0, "bonds_to_insulator_cations": 0.0, "bonds_along_the_face": 0.0, "share_with_under_four_bonds": 0.0}, "largest_force_left_ev_angstrom": 0.052, "quench_ps": 14.4, "structure_from_learned_potential": {"lattice_angstrom": [[8.708, 4.354, 0.0], [-4.354, 8.708, 0.0], [0.0, 0.0, 30.353]], "sites_fractional": [["Si", 0.0001, 0.0115, 0.4298], ["Si", 0.2944, 0.1034, 0.4297], ["Si", 0.2196, 0.4228, 0.4366], ["Si", 0.5026, 0.5015, 0.4255], ["Si", 0.4187, 0.8065, 0.4282], ["Si", 0.7063, 0.9059, 0.4314], ["Si", 0.5799, 0.1954, 0.4269], ["Si", 0.8733, 0.2894, 0.4323], ["Si", 0.7823, 0.591, 0.4321], ["Si", 0.127, 0.7348, 0.4416], ["C", 0.2443, 0.2598, 0.3974], ["C", 0.3519, 0.954, 0.3943], ["C", 0.4551, 0.6543, 0.3924], ["C", 0.5465, 0.3482, 0.3919], ["C", 0.6477, 0.0482, 0.3938], ["C", 0.7555, 0.7505, 0.3968], ["C", 0.8468, 0.4465, 0.3968], ["C", 0.9441, 0.1543, 0.3941], ["C", 0.0535, 0.8564, 0.3975], ["C", 0.1512, 0.5644, 0.4004], ["Si", 0.0978, 0.2049, 0.3597], ["Si", 0.2009, 0.9011, 0.3591], ["Si", 0.2987, 0.6041, 0.3596], ["Si", 0.3945, 0.3008, 0.3583], ["Si", 0.4996, 0.9999, 0.3578], ["Si", 0.605, 0.7023, 0.3581], ["Si", 0.6996, 0.3982, 0.358], ["Si", 0.7979, 0.0996, 0.358], ["Si", 0.9049, 0.7993, 0.3604], ["Si", 0.0023, 0.503, 0.3621], ["C", 0.15, 0.05, 0.3228], ["C", 0.45, 0.15, 0.3228], ["C", 0.35, 0.45, 0.3228], ["C", 0.65, 0.55, 0.3228], ["C", 0.55, 0.85, 0.3228], ["C", 0.85, 0.95, 0.3228], ["C", 0.75, 0.25, 0.3228], ["C", 0.05, 0.35, 0.3228], ["C", 0.95, 0.65, 0.3228], ["C", 0.25, 0.75, 0.3228], ["Si", 0.0, 0.0, 0.2869], ["Si", 0.3, 0.1, 0.2869], ["Si", 0.2, 0.4, 0.2869], ["Si", 0.5, 0.5, 0.2869], ["Si", 0.4, 0.8, 0.2869], ["Si", 0.7, 0.9, 0.2869], ["Si", 0.6, 0.2, 0.2869], ["Si", 0.9, 0.3, 0.2869], ["Si", 0.8, 0.6, 0.2869], ["Si", 0.1, 0.7, 0.2869], ["C", 0.25, 0.25, 0.251], ["C", 0.35, 0.95, 0.251], ["C", 0.45, 0.65, 0.251], ["C", 0.55, 0.35, 0.251], ["C", 0.65, 0.05, 0.251], ["C", 0.75, 0.75, 0.251], ["C", 0.85, 0.45, 0.251], ["C", 0.95, 0.15, 0.251], ["C", 0.05, 0.85, 0.251], ["C", 0.15, 0.55, 0.251], ["Si", 0.1, 0.2, 0.2152], ["Si", 0.2, 0.9, 0.2152], ["Si", 0.3, 0.6, 0.2152], ["Si", 0.4, 0.3, 0.2152], ["Si", 0.5, 1.0, 0.2152], ["Si", 0.6, 0.7, 0.2152], ["Si", 0.7, 0.4, 0.2152], ["Si", 0.8, 0.1, 0.2152], ["Si", 0.9, 0.8, 0.2152], ["Si", 1.0, 0.5, 0.2152], ["C", 0.15, 0.05, 0.1793], ["C", 0.45, 0.15, 0.1793], ["C", 0.35, 0.45, 0.1793], ["C", 0.65, 0.55, 0.1793], ["C", 0.55, 0.85, 0.1793], ["C", 0.85, 0.95, 0.1793], ["C", 0.75, 0.25, 0.1793], ["C", 0.05, 0.35, 0.1793], ["C", 0.95, 0.65, 0.1793], ["C", 0.25, 0.75, 0.1793], ["Si", 0.0, 0.0, 0.1434], ["Si", 0.3, 0.1, 0.1434], ["Si", 0.2, 0.4, 0.1434], ["Si", 0.5, 0.5, 0.1434], ["Si", 0.4, 0.8, 0.1434], ["Si", 0.7, 0.9, 0.1434], ["Si", 0.6, 0.2, 0.1434], ["Si", 0.9, 0.3, 0.1434], ["Si", 0.8, 0.6, 0.1434], ["Si", 0.1, 0.7, 0.1434], ["C", 0.25, 0.25, 0.1076], ["C", 0.35, 0.95, 0.1076], ["C", 0.45, 0.65, 0.1076], ["C", 0.55, 0.35, 0.1076], ["C", 0.65, 0.05, 0.1076], ["C", 0.75, 0.75, 0.1076], ["C", 0.85, 0.45, 0.1076], ["C", 0.95, 0.15, 0.1076], ["C", 0.05, 0.85, 0.1076], ["C", 0.15, 0.55, 0.1076], ["Si", 0.0952, 0.1989, 0.0706], ["Si", 0.1967, 0.9019, 0.0727], ["Si", 0.3018, 0.6001, 0.0721], ["Si", 0.4023, 0.3033, 0.0708], ["Si", 0.4992, 0.0025, 0.0737], ["Si", 0.5965, 0.7022, 0.0727], ["Si", 0.6978, 0.4002, 0.0704], ["Si", 0.8048, 0.099, 0.0714], ["Si", 0.9005, 0.7969, 0.0731], ["Si", 0.9989, 0.4977, 0.0725], ["C", 0.1423, 0.048, 0.0337], ["C", 0.4493, 0.1491, 0.0373], ["C", 0.3539, 0.454, 0.0324], ["C", 0.6402, 0.5552, 0.0345], ["C", 0.5477, 0.8547, 0.0386], ["C", 0.8524, 0.9434, 0.0373], ["C", 0.757, 0.248, 0.0335], ["C", 0.046, 0.3517, 0.0347], ["C", 0.9473, 0.6449, 0.0365], ["C", 0.247, 0.7513, 0.0389], ["Si", 0.0007, 0.964, 0.9984], ["Si", 0.2971, 0.1051, 0.0023], ["Si", 0.1999, 0.3967, 0.0011], ["Si", 0.4902, 0.5358, 0.9933], ["Si", 0.3905, 0.8212, 0.0056], ["Si", 0.6991, 0.8977, 0.004], ["Si", 0.6045, 0.1795, 0.0028], ["Si", 0.8973, 0.3249, 0.9955], ["Si", 0.7901, 0.6134, 0.003], ["Si", 0.1057, 0.6835, 0.0037], ["Al", 0.0312, 0.0409, 0.8233], ["Al", 0.6619, 0.3904, 0.9323], ["O", 0.0556, 0.4844, 0.67], ["O", 0.5607, 0.8527, 0.4554], ["Al", 0.4632, 0.6076, 0.8885], ["Al", 0.3336, 0.4228, 0.6008], ["O", 0.0631, 0.1378, 0.6203], ["N", 0.0787, 0.721, 0.6365], ["O", 0.3458, 0.9601, 0.9774], ["Al", 0.134, 0.4608, 0.5375], ["N", 0.8419, 0.726, 0.7152], ["Al", 0.0879, 0.4832, 0.8216], ["O", 0.8487, 0.9309, 0.6424], ["O", 0.8097, 0.4703, 0.9723], ["O", 0.56, 0.9155, 0.5496], ["O", 0.7525, 0.1583, 0.6283], ["O", 0.7107, 0.2815, 0.792], ["O", 0.9513, 0.2786, 0.9482], ["Al", 0.9694, 0.5569, 0.6223], ["O", 0.1373, 0.4324, 0.4816], ["Al", 0.1331, 0.1426, 0.5626], ["O", 0.7339, 0.4693, 0.7265], ["O", 0.0802, 0.6568, 0.8367], ["O", 0.3235, 0.7665, 0.6976], ["O", 0.3129, 0.3059, 0.6492], ["N", 0.9782, 0.5171, 0.5647], ["O", 0.2462, 0.4222, 0.8154], ["O", 0.8345, 0.79, 0.5455], ["O", 0.2668, 0.0346, 0.5538], ["Al", 0.351, 0.0388, 0.8132], ["O", 0.6995, 0.2128, 0.5412], ["O", 0.9349, 0.1068, 0.8697], ["O", 0.8805, 0.6041, 0.4734], ["O", 0.4561, 0.2014, 0.8216], ["Al", 0.718, 0.6054, 0.6857], ["O", 0.8106, 0.0391, 0.7217], ["N", 0.7191, 0.3105, 0.8854], ["O", 0.0704, 0.8856, 0.8711], ["O", 0.0833, 0.2376, 0.7085], ["Al", 0.8562, 0.5782, 0.7554], ["O", 0.9443, 0.2681, 0.4797], ["O", 0.2691, 0.5668, 0.5604], ["Al", 0.932, 0.7592, 0.8373], ["O", 0.5376, 0.6107, 0.6871], ["O", 0.303, 0.0703, 0.6793], ["Al", 0.175, 0.1885, 0.6609], ["O", 0.9319, 0.0196, 0.9542], ["O", 0.6499, 0.036, 0.9775], ["O", 0.0598, 0.783, 0.4889], ["O", 0.5388, 0.5225, 0.9374], ["Al", 0.8986, 0.0668, 0.605], ["Al", 0.6415, 0.5361, 0.5985], ["Al", 0.4073, 0.3718, 0.8097], ["O", 0.6267, 0.0436, 0.8632], ["O", 0.7459, 0.756, 0.9768], ["Al", 0.8202, 0.8813, 0.7533], ["O", 0.791, 0.6383, 0.8075], ["O", 0.2502, 0.2504, 0.9766], ["O", 0.5751, 0.8955, 0.6895], ["O", 0.3751, 0.4555, 0.4556], ["Al", 0.8987, 0.2699, 0.8923], ["O", 0.4407, 0.1492, 0.4551], ["O", 0.9709, 0.3714, 0.8496], ["Al", 0.6048, 0.6264, 0.8145], ["O", 0.2076, 0.316, 0.5671], ["O", 0.3241, 0.5805, 0.637], ["Al", 0.658, 0.8828, 0.849], ["Al", 0.4665, 0.756, 0.6536], ["O", 0.635, 0.5458, 0.4542], ["O", 0.6815, 0.5912, 0.5458], ["O", 0.3459, 0.8849, 0.8417], ["O", 0.9391, 0.8918, 0.7974], ["O", 0.8171, 0.8353, 0.8764], ["Al", 0.9422, 0.8962, 0.514], ["Al", 0.8298, 0.1574, 0.5077], ["O", 0.3575, 0.8361, 0.6109], ["Al", 0.4155, 0.975, 0.5759], ["Al", 0.8596, 0.6069, 0.53], ["Al", 0.2377, 0.7038, 0.598], ["O", 0.4918, 0.1106, 0.6117], ["O", 0.5962, 0.7095, 0.613], ["Al", 0.9313, 0.9563, 0.9014], ["O", 0.2987, 0.6569, 0.8947], ["N", 0.957, 0.0619, 0.5464], ["Al", 0.707, 0.0329, 0.6729], ["O", 0.1897, 0.1017, 0.812], ["O", 0.7176, 0.2401, 0.4545], ["Al", 0.8925, 0.3138, 0.7984], ["O", 0.5771, 0.7267, 0.8623], ["O", 0.2885, 0.7596, 0.4578], ["N", 0.8492, 0.9745, 0.4643], ["O", 0.786, 0.5364, 0.6364], ["Al", 0.2571, 0.9323, 0.7143], ["O", 0.9534, 0.1548, 0.783], ["O", 0.3826, 0.9669, 0.7578], ["Al", 0.422, 0.5651, 0.7307], ["Al", 0.4388, 0.1776, 0.6631], ["Al", 0.6301, 0.3204, 0.7396], ["Al", 0.6224, 0.2215, 0.5902], ["Al", 0.6565, 0.7756, 0.5598], ["O", 0.4321, 0.6877, 0.9779], ["Al", 0.2193, 0.7778, 0.8621], ["O", 0.6626, 0.8844, 0.7857], ["O", 0.5844, 0.1969, 0.6978], ["O", 0.2438, 0.5264, 0.7246], ["Al", 0.1954, 0.6234, 0.6763], ["Al", 0.9884, 0.0948, 0.7299], ["O", 0.1488, 0.5421, 0.9764], ["Al", 0.9719, 0.8326, 0.6734], ["O", 0.5011, 0.6822, 0.7687], ["O", 0.5628, 0.3022, 0.9707], ["N", 0.0716, 0.9386, 0.7126], ["O", 0.5309, 0.3904, 0.6], ["Al", 0.5228, 0.858, 0.7475], ["O", 0.0622, 0.819, 0.9761], ["O", 0.4749, 0.4044, 0.755], ["N", 0.9867, 0.4544, 0.769], ["Al", 0.0953, 0.4144, 0.722], ["O", 0.1484, 0.0567, 0.4554], ["O", 0.5092, 0.4921, 0.8415], ["Al", 0.6298, 0.2075, 0.844]]}, "structure_after_r2scan": {"lattice_angstrom": [[8.708, 4.354, 0.0], [-4.354, 8.708, 0.0], [0.0, 0.0, 30.353]], "sites_fractional": [["Si", 0.0029, 0.0084, 0.4293], ["Si", 0.2967, 0.1021, 0.4284], ["Si", 0.2215, 0.4177, 0.4353], ["Si", 0.5037, 0.5016, 0.4246], ["Si", 0.4192, 0.8057, 0.427], ["Si", 0.7069, 0.9041, 0.4307], ["Si", 0.5816, 0.1956, 0.426], ["Si", 0.8733, 0.2857, 0.4328], ["Si", 0.7854, 0.5869, 0.4318], ["Si", 0.1292, 0.7283, 0.4388], ["C", 0.2455, 0.2581, 0.3965], ["C", 0.3529, 0.9533, 0.3935], ["C", 0.4559, 0.6538, 0.3916], ["C", 0.5471, 0.3482, 0.3912], ["C", 0.6493, 0.0476, 0.3934], ["C", 0.7579, 0.7486, 0.3968], ["C", 0.848, 0.4434, 0.3964], ["C", 0.9453, 0.1521, 0.3941], ["C", 0.0548, 0.8541, 0.3965], ["C", 0.1514, 0.5613, 0.4], ["Si", 0.0977, 0.2039, 0.3596], ["Si", 0.2016, 0.901, 0.3588], ["Si", 0.2994, 0.6034, 0.3595], ["Si", 0.3953, 0.3007, 0.3581], ["Si", 0.5007, 0.9997, 0.3577], ["Si", 0.6061, 0.7018, 0.3582], ["Si", 0.7004, 0.3976, 0.358], ["Si", 0.7989, 0.0996, 0.3581], ["Si", 0.9054, 0.7989, 0.3602], ["Si", 0.002, 0.5014, 0.362], ["C", 0.15, 0.05, 0.3228], ["C", 0.45, 0.15, 0.3228], ["C", 0.35, 0.45, 0.3228], ["C", 0.65, 0.55, 0.3228], ["C", 0.55, 0.85, 0.3228], ["C", 0.85, 0.95, 0.3228], ["C", 0.75, 0.25, 0.3228], ["C", 0.05, 0.35, 0.3228], ["C", 0.95, 0.65, 0.3228], ["C", 0.25, 0.75, 0.3228], ["Si", 0.0, 0.0, 0.2869], ["Si", 0.3, 0.1, 0.2869], ["Si", 0.2, 0.4, 0.2869], ["Si", 0.5, 0.5, 0.2869], ["Si", 0.4, 0.8, 0.2869], ["Si", 0.7, 0.9, 0.2869], ["Si", 0.6, 0.2, 0.2869], ["Si", 0.9, 0.3, 0.2869], ["Si", 0.8, 0.6, 0.2869], ["Si", 0.1, 0.7, 0.2869], ["C", 0.25, 0.25, 0.251], ["C", 0.35, 0.95, 0.251], ["C", 0.45, 0.65, 0.251], ["C", 0.55, 0.35, 0.251], ["C", 0.65, 0.05, 0.251], ["C", 0.75, 0.75, 0.251], ["C", 0.85, 0.45, 0.251], ["C", 0.95, 0.15, 0.251], ["C", 0.05, 0.85, 0.251], ["C", 0.15, 0.55, 0.251], ["Si", 0.1, 0.2, 0.2152], ["Si", 0.2, 0.9, 0.2152], ["Si", 0.3, 0.6, 0.2152], ["Si", 0.4, 0.3, 0.2152], ["Si", 0.5, 1.0, 0.2152], ["Si", 0.6, 0.7, 0.2152], ["Si", 0.7, 0.4, 0.2152], ["Si", 0.8, 0.1, 0.2152], ["Si", 0.9, 0.8, 0.2152], ["Si", 1.0, 0.5, 0.2152], ["C", 0.15, 0.05, 0.1793], ["C", 0.45, 0.15, 0.1793], ["C", 0.35, 0.45, 0.1793], ["C", 0.65, 0.55, 0.1793], ["C", 0.55, 0.85, 0.1793], ["C", 0.85, 0.95, 0.1793], ["C", 0.75, 0.25, 0.1793], ["C", 0.05, 0.35, 0.1793], ["C", 0.95, 0.65, 0.1793], ["C", 0.25, 0.75, 0.1793], ["Si", 0.0, 0.0, 0.1434], ["Si", 0.3, 0.1, 0.1434], ["Si", 0.2, 0.4, 0.1434], ["Si", 0.5, 0.5, 0.1434], ["Si", 0.4, 0.8, 0.1434], ["Si", 0.7, 0.9, 0.1434], ["Si", 0.6, 0.2, 0.1434], ["Si", 0.9, 0.3, 0.1434], ["Si", 0.8, 0.6, 0.1434], ["Si", 0.1, 0.7, 0.1434], ["C", 0.25, 0.25, 0.1076], ["C", 0.35, 0.95, 0.1076], ["C", 0.45, 0.65, 0.1076], ["C", 0.55, 0.35, 0.1076], ["C", 0.65, 0.05, 0.1076], ["C", 0.75, 0.75, 0.1076], ["C", 0.85, 0.45, 0.1076], ["C", 0.95, 0.15, 0.1076], ["C", 0.05, 0.85, 0.1076], ["C", 0.15, 0.55, 0.1076], ["Si", 0.0961, 0.1977, 0.0705], ["Si", 0.1972, 0.9002, 0.0722], ["Si", 0.3027, 0.5993, 0.0716], ["Si", 0.4031, 0.3017, 0.0704], ["Si", 0.4997, 0.0006, 0.0733], ["Si", 0.5971, 0.7005, 0.0724], ["Si", 0.6985, 0.3986, 0.0701], ["Si", 0.805, 0.0977, 0.0712], ["Si", 0.9011, 0.796, 0.0728], ["Si", 0.9995, 0.497, 0.0725], ["C", 0.1427, 0.0463, 0.0332], ["C", 0.4501, 0.1468, 0.0368], ["C", 0.3561, 0.4525, 0.0318], ["C", 0.6424, 0.5529, 0.0342], ["C", 0.5481, 0.8519, 0.038], ["C", 0.8532, 0.9419, 0.0367], ["C", 0.7574, 0.246, 0.0331], ["C", 0.0481, 0.3507, 0.0349], ["C", 0.9485, 0.6435, 0.0363], ["C", 0.248, 0.7497, 0.038], ["Si", 0.0013, 0.962, 0.9977], ["Si", 0.2981, 0.1026, 0.0016], ["Si", 0.2014, 0.395, 0.0005], ["Si", 0.4943, 0.534, 0.9929], ["Si", 0.3922, 0.8176, 0.0043], ["Si", 0.7005, 0.8937, 0.0035], ["Si", 0.6056, 0.1747, 0.002], ["Si", 0.9011, 0.3206, 0.9961], ["Si", 0.7924, 0.6098, 0.0025], ["Si", 0.1063, 0.6813, 0.0032], ["Al", 0.0473, 0.0109, 0.8236], ["Al", 0.6723, 0.3782, 0.932], ["O", 0.071, 0.4502, 0.6708], ["O", 0.5603, 0.8527, 0.4538], ["Al", 0.4762, 0.585, 0.8876], ["Al", 0.3479, 0.3881, 0.6008], ["O", 0.081, 0.1038, 0.6201], ["N", 0.0961, 0.6862, 0.6365], ["O", 0.3463, 0.9576, 0.9764], ["Al", 0.1483, 0.4329, 0.5371], ["N", 0.8606, 0.6923, 0.7155], ["Al", 0.1049, 0.4535, 0.8225], ["O", 0.8672, 0.8981, 0.6419], ["O", 0.8156, 0.4656, 0.9719], ["O", 0.5695, 0.8794, 0.5492], ["O", 0.7693, 0.1253, 0.628], ["O", 0.727, 0.2509, 0.7932], ["O", 0.9586, 0.2705, 0.9495], ["Al", 0.9856, 0.5236, 0.6229], ["O", 0.1423, 0.4145, 0.4808], ["Al", 0.1491, 0.1119, 0.5627], ["O", 0.7523, 0.4358, 0.7271], ["O", 0.0971, 0.6296, 0.8355], ["O", 0.3427, 0.7303, 0.6983], ["O", 0.3279, 0.2673, 0.6479], ["N", 0.9932, 0.4907, 0.5645], ["O", 0.2613, 0.3897, 0.8145], ["O", 0.8446, 0.7651, 0.5448], ["O", 0.2821, 0.0025, 0.5549], ["Al", 0.3682, 0.0083, 0.8131], ["O", 0.7077, 0.1804, 0.5406], ["O", 0.9524, 0.0819, 0.8696], ["O", 0.884, 0.587, 0.4732], ["O", 0.4709, 0.1712, 0.8227], ["Al", 0.7358, 0.571, 0.6865], ["O", 0.8308, 0.0033, 0.7214], ["N", 0.7325, 0.2898, 0.8861], ["O", 0.0868, 0.8605, 0.8711], ["O", 0.1012, 0.2024, 0.7087], ["Al", 0.8747, 0.5451, 0.7561], ["O", 0.9448, 0.2572, 0.4798], ["O", 0.2857, 0.5353, 0.56], ["Al", 0.9482, 0.7298, 0.8376], ["O", 0.555, 0.575, 0.6868], ["O", 0.3238, 0.0341, 0.6799], ["Al", 0.1925, 0.1484, 0.6617], ["O", 0.9346, 0.0126, 0.9523], ["O", 0.6518, 0.0312, 0.977], ["O", 0.0602, 0.7687, 0.486], ["O", 0.5508, 0.5145, 0.9378], ["Al", 0.9156, 0.0354, 0.605], ["Al", 0.6577, 0.5032, 0.5992], ["Al", 0.4235, 0.3418, 0.8102], ["O", 0.6487, 0.0162, 0.8631], ["O", 0.7479, 0.7521, 0.9761], ["Al", 0.8371, 0.8475, 0.7537], ["O", 0.8087, 0.6079, 0.8078], ["O", 0.2512, 0.2482, 0.9762], ["O", 0.5942, 0.8618, 0.6898], ["O", 0.3755, 0.4558, 0.4539], ["Al", 0.9115, 0.244, 0.8941], ["O", 0.4419, 0.1489, 0.4536], ["O", 0.9883, 0.3423, 0.8507], ["Al", 0.6232, 0.5949, 0.8147], ["O", 0.2216, 0.2855, 0.5655], ["O", 0.338, 0.5432, 0.6369], ["Al", 0.6763, 0.8546, 0.8493], ["Al", 0.4852, 0.7238, 0.6547], ["O", 0.6357, 0.5468, 0.4529], ["O", 0.6975, 0.5599, 0.5465], ["O", 0.3624, 0.8569, 0.8427], ["O", 0.9568, 0.8604, 0.7971], ["O", 0.8353, 0.8072, 0.8765], ["Al", 0.945, 0.8762, 0.5128], ["Al", 0.8429, 0.1364, 0.5078], ["O", 0.3739, 0.8013, 0.6121], ["Al", 0.4296, 0.9411, 0.5772], ["Al", 0.8741, 0.5813, 0.53], ["Al", 0.2546, 0.6689, 0.5987], ["O", 0.5099, 0.0752, 0.6126], ["O", 0.612, 0.6771, 0.6135], ["Al", 0.9473, 0.9312, 0.9021], ["O", 0.3096, 0.6251, 0.8928], ["N", 0.9708, 0.0386, 0.5457], ["Al", 0.7264, 0.9998, 0.6731], ["O", 0.205, 0.0638, 0.8074], ["O", 0.7176, 0.2406, 0.4535], ["Al", 0.9093, 0.282, 0.8001], ["O", 0.5936, 0.6994, 0.8612], ["O", 0.2887, 0.7573, 0.4556], ["N", 0.8521, 0.968, 0.4641], ["O", 0.8024, 0.5032, 0.6367], ["Al", 0.2768, 0.8971, 0.7153], ["O", 0.9672, 0.1236, 0.7832], ["O", 0.403, 0.9327, 0.7582], ["Al", 0.4394, 0.5327, 0.731], ["Al", 0.4567, 0.1442, 0.6639], ["Al", 0.648, 0.2881, 0.7406], ["Al", 0.6377, 0.1881, 0.5906], ["Al", 0.6689, 0.7429, 0.5604], ["O", 0.4348, 0.6841, 0.9761], ["Al", 0.2335, 0.7504, 0.8618], ["O", 0.6807, 0.853, 0.786], ["O", 0.6034, 0.165, 0.6981], ["O", 0.2623, 0.4902, 0.7244], ["Al", 0.2111, 0.5869, 0.6767], ["Al", 0.0086, 0.0597, 0.7312], ["O", 0.1491, 0.5399, 0.9759], ["Al", 0.99, 0.7992, 0.6733], ["O", 0.5208, 0.6494, 0.7686], ["O", 0.5646, 0.29, 0.9675], ["N", 0.092, 0.9058, 0.7114], ["O", 0.5471, 0.3568, 0.6], ["Al", 0.5423, 0.8247, 0.7479], ["O", 0.0627, 0.8155, 0.9746], ["O", 0.4927, 0.372, 0.7555], ["N", 0.0044, 0.4209, 0.7696], ["Al", 0.1132, 0.3786, 0.7228], ["O", 0.152, 0.0541, 0.4541], ["O", 0.5232, 0.4645, 0.8416], ["Al", 0.645, 0.1816, 0.8459]]}, "definitions": "The barrier for holes is the channel's valence edge less the insulator's, and that for electrons is the insulator's conduction edge less the channel's. By our own rule, the glass's valence edge passes over one filled level for every 20 anions, which in oxides usually puts it 0.2 to 0.7 eV under the highest, and with nitrogen can put it further. Its conduction edge passes over up to as many empty levels that are spread over fewer than ten atoms.", "run_times": ["r²SCAN and HSE06 on the channel's crystal in our DFT code (8 atoms): 9 s on 16 vCPUs (AMD EPYC).", "melt, quench and vibrations of the glass with PET-MAD, 6 runs (124 atoms): 1,336 to 3,092 s each on 4 vCPUs (AMD EPYC, Intel Xeon).", "r²SCAN relaxation of the glass in our DFT code, 6 runs (124 atoms): 96 to 401 s each on 16 vCPUs (AMD EPYC, Intel Xeon).", "levels of the glass in our DFT code, once with HSE06 and twice with dielectric-dependent PBE0, 6 runs (124 atoms): 102 to 258 s each on 16 vCPUs (AMD EPYC, Intel Xeon).", "melt and quench of the insulator on the channel with PET-MAD, 10 runs (251 atoms): 717 to 2,773 s each on 16 vCPUs (AMD EPYC, Intel Xeon).", "r²SCAN relaxation of the stack in our DFT code, 10 runs (251 atoms): 54 to 214 s each on 16 vCPUs (AMD EPYC, Intel Xeon)."]}